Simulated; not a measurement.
{"formula": "Sc2Zr3Sb3", "space_group": "P6_3/mcm", "property": "plasma frequency and Fermi velocity", "method": {"name": "r²SCAN", "program": "The DFT code and BoltzTraP2 26.3.1", "known_error": "In our tests on 28 metals, its plasma frequencies missed the measured ones by 13% in the median and were mostly too high, most of all in the magnets Fe and FeSn, at 1.7 and 2.6 times the measured."}, "notes": ["BoltzTraP2 interpolated the bands from 144 irreducible k-points. The sums over the Fermi surface are at 300 K, without spin–orbit coupling. The plasma frequency is Drude's, unscreened. All electrons are taken to have one mean free path λ, which isn't calculated. Correlations that make electrons heavier are left out.", "These are the figures of the magnetic order that is given, and can change much with that order.", "The remaining notes are on the crystal's structure and ground state.", "r²SCAN can give a metal moments that are too large, or that the real one lacks, and can choose the wrong order."], "caution": "The crystal's structure or ground state is in some doubt; see the notes after the results.", "structure": {"cell": {"a": 8.449, "c": 5.776}, "sites": [["Sc", "4d", "1/3", "2/3", 0], ["Zr", "6g", 0.2461, 0, 0.25], ["Sb", "6g", 0.6087, 0, 0.25]], "relaxed_in": "r²SCAN", "starting_structure": "a calculated one from the Alexandria database"}, "values": {"plasma_frequency_eV": 2.25, "rms_fermi_velocity_1e5_m_per_s": 2.32, "resistivity_times_mean_free_path_1e-16_ohm_m2": 24.7, "lowest_plasma_frequency_eV": 1.87, "highest_plasma_frequency_eV": 2.85, "resistivity_times_mean_free_path_along_best_axis_1e-16_ohm_m2": 16.4, "resistivity_times_mean_free_path_along_worst_axis_1e-16_ohm_m2": 33.2}, "ground_state": {"method": "r²SCAN", "program": "dft", "energy_above_hull_meV_per_atom": 77, "magnetic_order": "antiferromagnetic", "kind_of_order_is_decided_in_this_method": false}, "notes_on_the_results": {"notes": ["The plasma frequency is 1.87 eV in the ab plane and 2.85 along c, with a root mean square of 2.25. On their own k-mesh, these sums have 0.80 states per eV and atom at the Fermi level.", "The resistivity times λ is 33.2 × 10⁻¹⁶ Ω m² in the ab plane and 16.4 along c, with a harmonic mean of 24.7.", "The remaining notes are on the crystal's structure and ground state.", "The magnetic order is undecided, since the lowest states are too close to rank with confidence."]}, "run_times": {"this_property": ["r²SCAN single point with band energies, 5 runs (16 atoms, 324 k-points, spin-polarised): from 27 s (bands at 35 k-points) to 1.9 min (bands at 320 k-points) on 16 vCPUs, summing to 5.6 min.", "BoltzTraP2, band interpolation and Boltzmann transport, 3 runs (16 atoms): from 3 s (18 bands, 35 irreducible k-points) to 4 s (20 bands, 144 irreducible k-points) on 4 vCPUs (Intel Xeon), summing to 11 s.", "Together these used 90 vCPU-minutes."]}}